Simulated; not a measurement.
{"formula": "NiMn(PO4)2", "space_group": "R3", "property": "electric field gradients and quadrupole couplings", "method": {"name": "r²SCAN+U (U = 2.4 eV on Ni and 1.7 eV on Mn)", "program": "our DFT code", "known_error": "In our tests on 74 crystals, none a known magnet or with a U, 83 quadrupole couplings lay typically 10% from the measured ones, but small ones can be far off, and in four salts with nearly degenerate d orbitals Fe's Mössbauer splittings were mostly 1.6 to 3 times too large."}, "notes": ["The gradients are for atoms at rest. Vzz is the tensor's principal value of largest size. A coupling is the size of eQVzz/h, for the isotope's tabulated quadrupole moment Q (Stone, IAEA, INDC(NDS)-0833, 2021). A site's number counts its element's sites in the structure's order.", "The gradients are those of the magnetic state, whose order, uneven filling of the orbitals or slight distortion can give a site a gradient or an asymmetry that the structure's symmetry forbids. Where it makes a site's atoms differ, the largest is given. An NQR line leaves out the hyperfine field of that order, which would split it.", "The remaining notes are on the crystal's structure and ground state.", "In our tests on oxides, the gap in r²SCAN with a U missed measured ones by 0.5 eV on average, and was about as often too wide as too narrow.", "r²SCAN+U can choose the wrong magnetic order, or give one to a crystal that really has none."], "caution": "Some of these results are doubtful; see the notes after them.", "values": {"sites": {"Ni1": {"Vzz_1e21_V_per_m2": 0.016, "asymmetry": 0.0, "isotope": "61Ni", "quadrupole_coupling_size_MHz": 0.061, "highest_NQR_line_MHz": 0.03}, "Ni2": {"Vzz_1e21_V_per_m2": 0.54, "asymmetry": 0.0, "isotope": "61Ni", "quadrupole_coupling_size_MHz": 2.13, "highest_NQR_line_MHz": 1.07}, "Ni3": {"Vzz_1e21_V_per_m2": 0.023, "asymmetry": 0.0, "isotope": "61Ni", "quadrupole_coupling_size_MHz": 0.092, "highest_NQR_line_MHz": 0.046}, "Mn1": {"Vzz_1e21_V_per_m2": 0.79, "asymmetry": 0.0, "Vzz_axis": "along c", "isotope": "55Mn", "quadrupole_coupling_size_MHz": 6.33, "highest_NQR_line_MHz": 1.9}, "Mn2": {"Vzz_1e21_V_per_m2": 0.9, "asymmetry": 0.0, "Vzz_axis": "along c", "isotope": "55Mn", "quadrupole_coupling_size_MHz": 7.21, "highest_NQR_line_MHz": 2.16}, "Mn3": {"Vzz_1e21_V_per_m2": 1.0, "asymmetry": 0.0, "Vzz_axis": "along c", "isotope": "55Mn", "quadrupole_coupling_size_MHz": 7.95, "highest_NQR_line_MHz": 2.39}, "P1": {"Vzz_1e21_V_per_m2": -2.66, "asymmetry": 0.32}, "P2": {"Vzz_1e21_V_per_m2": -3.55, "asymmetry": 0.32}, "O1": {"Vzz_1e21_V_per_m2": 9.19, "asymmetry": 0.2, "isotope": "17O", "quadrupole_coupling_size_MHz": 5.69, "highest_NQR_line_MHz": 1.69}, "O2": {"Vzz_1e21_V_per_m2": -11.2, "asymmetry": 0.8, "isotope": "17O", "quadrupole_coupling_size_MHz": 6.91, "highest_NQR_line_MHz": 1.89}, "O3": {"Vzz_1e21_V_per_m2": -11.6, "asymmetry": 0.74, "isotope": "17O", "quadrupole_coupling_size_MHz": 7.2, "highest_NQR_line_MHz": 1.99}, "O4": {"Vzz_1e21_V_per_m2": 12.8, "asymmetry": 0.17, "isotope": "17O", "quadrupole_coupling_size_MHz": 7.93, "highest_NQR_line_MHz": 2.37}, "O5": {"Vzz_1e21_V_per_m2": 12.5, "asymmetry": 0.26, "isotope": "17O", "quadrupole_coupling_size_MHz": 7.72, "highest_NQR_line_MHz": 2.29}, "O6": {"Vzz_1e21_V_per_m2": 12.2, "asymmetry": 0.22, "isotope": "17O", "quadrupole_coupling_size_MHz": 7.53, "highest_NQR_line_MHz": 2.24}, "O7": {"Vzz_1e21_V_per_m2": 10.2, "asymmetry": 0.52, "isotope": "17O", "quadrupole_coupling_size_MHz": 6.34, "highest_NQR_line_MHz": 1.81}, "O8": {"Vzz_1e21_V_per_m2": -10.9, "asymmetry": 0.9, "isotope": "17O", "quadrupole_coupling_size_MHz": 6.73, "highest_NQR_line_MHz": 1.81}}}, "structure": {"cell": {"a": 8.396, "c": 20.152}, "sites": [["Ni", "3a", 0, 0, 0], ["Ni", "3a", 0, 0, 0.1373], ["Ni", "3a", 0, 0, 0.5003], ["Mn", "3a", 0, 0, 0.3574], ["Mn", "3a", 0, 0, 0.6407], ["Mn", "3a", 0, 0, 0.858], ["P", "9b", -0.0032, 0.7103, 0.7477], ["P", "9b", 0.0422, 0.374, 0.9142], ["O", "9b", 0.0122, 0.2102, 0.1842], ["O", "9b", 0.027, 0.1812, 0.9226], ["O", "9b", 0.0186, 0.8401, 0.4228], ["O", "9b", 0.1467, 0.4728, 0.9774], ["O", "9b", 0.1427, 0.6701, 0.479], ["O", "9b", 0.1687, 0.7035, 0.3543], ["O", "9b", 0.1692, 0.6999, 0.7355], ["O", "9b", 0.161, 0.4958, 0.2451]], "relaxed_in": "r²SCAN+U (U = 2.4 eV on Ni and 1.7 eV on Mn)", "starting_structure": "a calculated one from the Materials Project"}, "ground_state": {"method": "r²SCAN+U", "program": "our DFT code", "energy_above_hull_meV_per_atom": 44, "magnetic_order": "ferrimagnetic", "kind_of_order_is_decided_in_this_method": false}, "notes_on_the_results": {"notes": ["By Löwdin's projections, Mn1's d orbitals hold 4.88 electrons, and dxy + dx²−y² − (dxz + dyz)/2 − dz² is +0.03, with z along the axis of Vzz; Mn2's d orbitals hold 4.90 electrons, and dxy + dx²−y² − (dxz + dyz)/2 − dz² is +0.02, with z along the axis of Vzz; Mn3's d orbitals hold 4.88 electrons, and dxy + dx²−y² − (dxz + dyz)/2 − dz² is +0.03, with z along the axis of Vzz. These counts move charge from anions to cations, so they compare only between sites with like neighbours, and to about 0.03 electron. A positive imbalance makes Vzz more positive, but uneven p orbitals, which aren't counted, often outweigh it.", "The gradient at Ni1, Ni2 and Ni3 is less sure than the known error says. In our repeats of gradients over 0.3 × 10²¹ V/m² that passed our other checks, our DFT code's and VASP's sizes differed by over a quarter at 17 of 48 sites of Ni and 12 of 44 of Ir, against 4% of all others.", "Where the asymmetry is near 1, Vzz's sign and axis say little.", "The remaining notes are on the crystal's structure and ground state.", "The magnetic order is undecided, since the lowest states are too close to rank with confidence.", "The gap depends on the order: in r²SCAN+U and on the same k-points, another state, with opposed spins and no net moment, has a gap that is 0.13 eV narrower."]}, "run_times": {"this_property": ["Our DFT code, r²SCAN+U single point with electric field gradients (36 atoms, 128 k-points, spin-polarised): 1.7 min on 16 vCPUs (AMD EPYC).", "Our DFT code, r²SCAN+U single point (36 atoms, 128 k-points, spin-polarised): 2.3 min on 16 vCPUs (AMD EPYC).", "Together these used 64 vCPU-minutes."]}}